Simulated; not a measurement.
{"formula": "NiPdPtAu", "space_group": "P4mm", "property": "Mössbauer parameters", "of": {"nucleus": "197Au"}, "method": {"name": "r²SCAN", "program": "dft", "known_error": "Those of linear gold(I) were 11 to 38% too small, and those of square-planar gold(III) up to 1.9 mm/s off, most of all where the measured one is near zero. These runs use the DFT code's usual PAW data, as the ground state did."}, "notes": ["The hyperfine field rests on the calculated magnetic order, leaves out its orbital and dipolar parts, which can be as large, and isn't given as a value. It has hardly been tested at this nucleus, and may be several times off.", "Spin–orbit coupling is left out, which can move the gradients at and beside Pt and Au. In our tests it moved some heavy elements' by next to nothing, and Bi's in Bi₂Se₃ by over half.", "The gradients are those of the magnetic state, whose order, uneven filling of the orbitals or slight distortion can give a site a gradient or an asymmetry that the structure's symmetry forbids.", "The remaining notes are on the crystal's structure and ground state.", "r²SCAN can give a metal moments that are too large, or that the real one lacks, and can choose the wrong order."], "values": {"sites": {"Au": {"isomer_shift_mm_per_s": null, "quadrupole_splitting_mm_per_s": 0.12, "Vzz_1e21_V_per_m2": 1.14, "asymmetry": 0, "Vzz_axis": "along c", "contact_hyperfine_field_T": null}}}, "structure": {"cell": {"a": 2.801, "c": 7.478}, "sites": [["Ni", "1a", 0, 0, 0], ["Pd", "1b", 0.5, 0.5, 0.2213], ["Pt", "1b", 0.5, 0.5, 0.7824], ["Au", "1a", 0, 0, 0.4982]], "relaxed_in": "r²SCAN", "starting_structure": "a calculated one from the Alexandria database"}, "ground_state": {"method": "r²SCAN", "program": "dft", "energy_above_hull_meV_per_atom": 70, "magnetic_order": "ferromagnetic"}, "notes_on_the_results": {"notes": ["The parameters are for atoms at rest. Velocities are for the γ ray of 77.3 keV. The splitting has the sign of eQVzz, for the ground level's tabulated quadrupole moment Q of +547 mb (Stone, IAEA, INDC(NDS)-0833, 2021).", "At Au the isomer shift comes out as +0.10 mm/s.", "At Au the calculation gives a contact hyperfine field of −39.2 T, counted as positive along the crystal's net spin moment.", "By Löwdin's projections in the DFT code, Au's d orbitals hold 9.72 electrons, and dxy + dx²−y² − (dxz + dyz)/2 − dz² is 0.00, with z along the axis of Vzz. These counts move charge from anions to cations, so they compare only between sites with like neighbours, and to about 0.03 electron. A positive imbalance makes Vzz more positive, but uneven p orbitals, which aren't counted, often outweigh it.", "The isomer shift is against a source in Pt, from the density at the nucleus by a straight line that is fitted to the measured shifts of 12 sites. It misses those by nearly a fifth of their range, so the shift isn't given as a value."]}, "run_times": {"this_property": ["r²SCAN single point with electric field gradients (4 atoms, 16,820 k-points, spin-polarised): 65 s on 16 vCPUs (Intel Xeon).", "r²SCAN single point with electric field gradients on a coarser k-mesh as a check (4 atoms, 6,776 k-points, spin-polarised): 3.9 min on 4 vCPUs (Intel Xeon).", "r²SCAN single point (4 atoms, 3,468 k-points, spin-polarised): 2.1 min on 4 vCPUs (AMD EPYC).", "Together these used 41 vCPU-minutes."]}}